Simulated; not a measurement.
{"formula": "Ca2AgGa3", "space_group": "Fmmm", "property": "electric field gradients and quadrupole couplings", "method": {"name": "r²SCAN", "program": "dft", "known_error": "In our tests on 74 crystals, 83 quadrupole couplings of various elements lay typically 10% from the measured ones, and within 25% four times in five, though small ones can be far off."}, "notes": ["The gradients are for atoms at rest. Vzz is the tensor's principal value of largest size. A coupling is the size of eQVzz/h, for the isotope's tabulated quadrupole moment Q (Stone, IAEA, INDC(NDS)-0833, 2021). A site's number counts its element's sites in the structure's order."], "caution": "Some of these results are doubtful; see the notes after them.", "values": {"sites": {"Ca1": {"Vzz_1e21_V_per_m2": -0.27, "asymmetry": 0.13, "isotope": "43Ca", "quadrupole_coupling_size_MHz": 0.271, "highest_NQR_line_MHz": 0.058}, "Ca2": {"Vzz_1e21_V_per_m2": -0.35, "asymmetry": 0.05, "isotope": "43Ca", "quadrupole_coupling_size_MHz": 0.346, "highest_NQR_line_MHz": 0.074}, "Ag": {"Vzz_1e21_V_per_m2": 14.5, "asymmetry": 0.05}, "Ga1": {"Vzz_1e21_V_per_m2": 10.7, "asymmetry": 0.34, "Vzz_axis": "along a", "isotope": "69Ga", "quadrupole_coupling_size_MHz": 44.1, "highest_NQR_line_MHz": 22.5}, "Ga2": {"Vzz_1e21_V_per_m2": 10.4, "asymmetry": 0.33, "Vzz_axis": "along a", "isotope": "69Ga", "quadrupole_coupling_size_MHz": 42.9, "highest_NQR_line_MHz": 21.8}}}, "structure": {"cell": {"a": 7.422, "b": 9.029, "c": 15.663}, "sites": [["Ca", "8f", 0.25, 0.25, 0.25], ["Ca", "8g", 0.2438, 0, 0], ["Ag", "8i", 0, 0, 0.1676], ["Ga", "8i", 0, 0, 0.336], ["Ga", "16m", 0, 0.2462, 0.4175]], "relaxed_in": "r²SCAN", "starting_structure": "a calculated one from the Alexandria database"}, "ground_state": {"method": "r²SCAN", "program": "dft", "energy_above_hull_meV_per_atom": 29, "magnetic_order": "none"}, "notes_on_the_results": {"notes": ["By Löwdin's projections, Ga1's p orbital along the axis of Vzz holds 0.74 electrons, and the two across it 0.88 each on average; Ga2's p orbital along the axis of Vzz holds 0.68 electrons, and the two across it 0.87 each on average. These counts move charge from anions to cations, so they compare only between sites with like neighbours, and to about 0.03 electron. In our tests an imbalance of under 0.2 electron followed the gradient poorly.", "At Ca1, Ca2 and Ag, a coarser mesh of k-points may change the gradient by up to a quarter, or by 0.04 × 10²¹ V/m² where it is small.", "The remaining notes are on the crystal's structure and ground state.", "Another structure of this formula, one from Alexandria in space group Cm, lies 19 meV per atom below the crystal."]}, "run_times": {"this_property": ["r²SCAN single point with electric field gradients, 2 runs (12 atoms): 6 s (400 k-points) and 23 s (720 k-points) on 16 vCPUs.", "r²SCAN single point (12 atoms, 400 k-points): 29 s on 16 vCPUs (Intel Xeon).", "Together these used 15 vCPU-minutes."]}}